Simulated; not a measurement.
{"formula": "RbTl2AuO2", "space_group": "Pnnm", "property": "relaxed structure and formation energy", "method": {"name": "r²SCAN+rVV10", "program": "our DFT code"}, "notes": ["The values with spin–orbit coupling rest on a further run, with no atom moved. All the others leave it out. In our tests on six compounds, our DFT code and VASP differed by 0.01 eV per atom on average in the coupling's effect on the formation energy.", "The hull is built from a list of measured and predicted phases of these elements, in the same method. Most of those were relaxed by a learned potential and then loosely by DFT, which in a few left the potential's cell as it was.", "In our tests the cohesive energies of 22 transition metals missed by 0.4 eV per atom on average, and a compound carries its elements' errors in proportion.", "Without spin–orbit coupling, which lowers free atoms of Tl, Pb, Bi and Po, the cohesive energy is too high.", "The formation energy is relative to bcc Rb, hcp Tl, fcc Au and O₂ molecules.", "Our list of phases has no other structure of this formula, so none was compared."], "caution": "Some of these results are doubtful; see the notes after them.", "values": {"formation_energy_eV_per_atom": -0.759, "energy_above_hull_meV_per_atom": 89, "cohesive_energy_eV_per_atom": 3.27, "band_gap_eV": 0.73, "gap_is_direct": false, "least_direct_gap_eV": 0.81, "density_g_per_cm3": 8.44, "volume_Å3_per_atom": 23.7, "magnetic_order": "none", "formation_energy_with_spin_orbit_eV_per_atom": -0.722, "band_gap_with_spin_orbit_eV": 0.64, "least_direct_gap_with_spin_orbit_eV": 0.69, "dimensions_of_bonding": 3, "is_polar": false, "nearest_neighbours_Å": {"Au–O": 2.01, "Tl–O": 2.36, "Rb–O": 2.83}, "neighbours": {"Rb": "4 O at 2.83 Å [RbO₄ square, angles 77 to 103°]", "Tl": "2 O at 2.36 Å (97° apart) [1 more O at 3.40 Å]", "Au": "2 O at 2.01 Å (180° apart)", "O": "1 Au at 2.01 Å, 2 Tl at 2.36 Å and 2 Rb at 2.83 Å [OAuTl₂Rb₂ square pyramid]"}, "shortest_distances_of_other_pairs_Å": {"Tl–Au": 3.44, "Rb–Rb": 3.53, "Tl–Tl": 3.53, "Au–Au": 3.53, "Rb–Tl": 3.63, "Rb–Au": 3.74}, "lowest_mixture_of_other_formulas": [{"formula": "RbTl5O3", "space_group": "P31m", "share_of_atoms": 0.375, "formation_energy_eV_per_atom": -0.83, "structure_is_from": "our own calculations"}, {"formula": "RbTlO2", "space_group": "R-3m", "share_of_atoms": 0.333, "formation_energy_eV_per_atom": -1.194, "structure_is_from": "the Materials Project"}, {"formula": "Au", "share_of_atoms": 0.167}, {"formula": "RbTlO", "space_group": "C2/m", "share_of_atoms": 0.125, "formation_energy_eV_per_atom": -1.111, "structure_is_from": "the Materials Project"}], "energy_above_that_mixture_meV_per_atom": 89}, "structure": {"cell": {"a": 6.601, "b": 12.191, "c": 3.535}, "sites": [["Rb", "2a", 0, 0, 0], ["Tl", "4g", 0.3521, 0.2283, 0], ["Au", "2c", 0, 0.5, 0], ["O", "4g", 0.2303, 0.6079, 0]], "relaxed_in": "r²SCAN+rVV10", "before_relaxation": {"source": "a calculated one, made by putting other elements into a structure from the Materials Project or the Crystallography Open Database and relaxing it with the learned potential PET-OMat", "space_group": "Pnnm", "cell": {"a": 6.945, "b": 13.213, "c": 3.66}, "sites": [["Rb", "2a", 0, 0, 0], ["Tl", "4g", 0.3704, 0.2031, 0], ["Au", "2c", 0, 0.5, 0], ["O", "4g", 0.2311, 0.594, 0]]}}, "notes_on_the_results": {"notes": ["DFT reaches this structure both by itself and after a learned potential has taken the relaxation's first steps. No distortion of lower symmetry was looked for, except any that an order of spins or orbitals brings, so the crystal may be unstable against one.", "The strongest bonds, judged by their lengths, form a three-dimensional network only if contacts that aren't among the listed neighbours are counted too, of which the shortest is Rb–Tl at 3.88 Å.", "No moments survive from a start with parallel spins.", "The band gap is indirect, from a point near k = (0, 0, 0.21) to Γ. The least direct gap lies at Γ. Here k is in the reciprocal axes of the conventional cell.", "Spin–orbit coupling changes the gap by at most a third, and on average narrows the direct gaps by under a third of the least one, so the bands are taken not to be inverted by it.", "In our tests on compounds of Rh, Ir, Pd, Pt or Au with oxygen or a halogen, so narrow a gap in r²SCAN+rVV10 was typically 45 to 65% narrower than HSE06's, which may itself be too wide."], "on_the_method": {"known_error": "On compounds with a large volume per atom in our tests, it missed measured formation enthalpies by 0.06 eV per atom and volumes by 1.7% on average. Its competing phases and elements may have used any of our builds. Put on one zero, their energies agreed within 0.13 meV per atom in nine of ten, but about one magnetic run in fifty ended in another state."}}, "run_times": {"relaxation_and_ground_state": ["Our DFT code, r²SCAN+rVV10 single point, 6 runs (12 atoms): from 13 s (162 k-points) to 43 s (192 k-points) on 4 vCPUs (Intel Xeon), summing to 2.9 min.", "Our DFT code, r²SCAN+rVV10 relaxation (12 atoms, 64 k-points, 7 steps): 14 s on 16 vCPUs (Intel Xeon).", "Our DFT code, r²SCAN+rVV10 relaxation, 2 runs (12 atoms): 10 s (36 k-points, 2 steps) and 34 s (30 k-points, 7 steps) on 4 vCPUs (Intel Xeon).", "Our DFT code, r²SCAN+rVV10 single point with band energies (12 atoms, 80 k-points, bands at 115 k-points): 9 s on 16 vCPUs (Intel Xeon).", "Our DFT code, r²SCAN+rVV10 single point with band energies (12 atoms, 80 k-points, bands at 21 k-points): 15 s on 4 vCPUs (Intel Xeon).", "Our DFT code, r²SCAN+rVV10+SOC single point with band energies, 2 runs (12 atoms, 48 k-points): 13 s (bands at 15 k-points) and 21 s (with a search for the band edges over many further k-points) on 16 vCPUs (Intel Xeon).", "Together these used 31 vCPU-minutes."]}}